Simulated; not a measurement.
{"formula": "MgW2Ir3", "space_group": "P4/mmm", "property": "relaxed structure and formation energy", "method": {"name": "r²SCAN", "program": "our DFT code", "known_error": "On alloys and other crystals with few anions or none in our tests, it missed measured formation enthalpies by 0.05 eV per atom and volumes by 1.5% on average. Its competing phases and elements may have used any of our builds. Put on one zero, their energies agreed within 0.13 meV per atom in nine of ten, but about one magnetic run in fifty ended in another state."}, "notes": ["A learned potential took the relaxation's first steps, and DFT finished it. No distortion of lower symmetry was looked for, except any that an order of spins or orbitals brings, so the crystal may be unstable against one.", "The values with spin–orbit coupling rest on a further run, with no atom moved. All the others leave it out. In our tests on six compounds, our DFT code and VASP differed by 0.01 eV per atom on average in the coupling's effect on the formation energy.", "The hull is built from a list of measured and predicted phases of these elements, in the same method. Most of those were relaxed by a learned potential and then loosely by DFT, which in a few left the potential's cell as it was.", "In our tests the cohesive energies of 22 transition metals missed by 0.4 eV per atom on average, and a compound carries its elements' errors in proportion.", "The states at the Fermi level are averaged over about 0.1 eV.", "A label such as Ir1 counts that element's sites, in the structure's order.", "The formation energy is relative to hcp Mg, bcc W and fcc Ir.", "Our list of phases has no other structure of this formula, so none was compared."], "values": {"formation_energy_eV_per_atom": -0.337, "energy_above_hull_meV_per_atom": 18, "cohesive_energy_eV_per_atom": 6.84, "band_gap_eV": 0.0, "states_at_fermi_level_per_eV_per_atom": 0.49, "unenhanced_sommerfeld_coefficient_mJ_per_K2_per_mol_of_atoms": 1.15, "density_g_per_cm3": 17.95, "volume_Å3_per_atom": 14.94, "magnetic_order": "none", "formation_energy_with_spin_orbit_eV_per_atom": -0.324, "band_gap_with_spin_orbit_eV": 0.0, "states_at_fermi_level_with_spin_orbit_per_eV_per_atom": 0.52, "dimensions_of_bonding": 3, "is_polar": false, "nearest_neighbours_Å": {"W–Ir": 2.68, "Mg–Ir": 2.76}, "neighbours": {"Mg": "8 Ir at 2.76 Å and 4 Mg at 2.82 Å [cuboctahedron]", "W": "8 Ir (4 at 2.68 and 4 at 2.78 Å) and 4 W at 2.82 Å [cuboctahedron]", "Ir1": "8 W at 2.78 Å and 4 Ir at 2.82 Å [cuboctahedron]", "Ir2": "4 W at 2.68 Å, 4 Mg at 2.76 Å and 4 Ir at 2.82 Å [cuboctahedron]"}, "shortest_distances_of_other_pairs_Å": {"Mg–W": 3.69}, "lowest_mixture_of_other_formulas": [{"formula": "WIr", "space_group": "Pmma", "share_of_atoms": 0.556, "formation_energy_eV_per_atom": -0.301, "structure_is_from": "the Materials Project"}, {"formula": "Mg3WIr4", "space_group": "P4/mmm", "share_of_atoms": 0.444, "formation_energy_eV_per_atom": -0.421, "structure_is_by_analogy": true}], "energy_above_that_mixture_meV_per_atom": 18}, "structure": {"cell": {"a": 2.824, "c": 11.242}, "sites": [["Mg", "1a", 0, 0, 0], ["W", "2g", 0, 0, 0.3279], ["Ir", "1d", 0.5, 0.5, 0.5], ["Ir", "2h", 0.5, 0.5, 0.1695]], "relaxed_in": "r²SCAN", "before_relaxation": {"source": "a calculated one from the Alexandria database", "space_group": "P4/mmm", "cell": {"a": 2.842, "c": 11.356}, "sites": [["Mg", "1a", 0, 0, 0], ["W", "2g", 0, 0, 0.3288], ["Ir", "1d", 0.5, 0.5, 0.5], ["Ir", "2h", 0.5, 0.5, 0.1703]]}}, "notes_on_the_results": {"notes": ["No lower state came from starting with parallel or opposed spins."]}, "run_times": {"relaxation_and_ground_state": ["The learned potential PET-MAD, first guess at the structure, which DFT may not use (6 atoms): 15 s on 4 vCPUs (AMD EPYC).", "Our DFT code, r²SCAN single point, 12 runs: from 6 s (6 atoms, 400 k-points, light settings) to 38 s (12 atoms, 196 k-points, spin-polarised, light settings) on 4 vCPUs (AMD EPYC), summing to 3.3 min.", "Our DFT code, r²SCAN relaxation (6 atoms, 400 k-points, 6 steps): 16 s on 4 vCPUs (AMD EPYC).", "Our DFT code, r²SCAN single point with band energies (6 atoms, 484 k-points, bands at 241 k-points): 34 s on 4 vCPUs (AMD EPYC).", "Our DFT code, r²SCAN single point with density of states (6 atoms, 200 k-points, 1,600-point k-mesh for the density of states): 10 s on 4 vCPUs (AMD EPYC).", "Our DFT code, r²SCAN+SOC single point with density of states (6 atoms, 200 k-points, 1,600-point k-mesh for the density of states): 13 s on 16 vCPUs (AMD EPYC).", "Together these used 22 vCPU-minutes."]}}